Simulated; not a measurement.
{"formula": "Na2MnTiS4", "space_group": "P2/m", "property": "orbital make-up of the electronic states", "method": {"name": "r²SCAN, with Löwdin's projections of the states", "program": "our DFT code", "known_error": "In our tests on 61 crystals, our DFT code and VASP agreed within 0.05 eV on a centre and 1 point on a share nine times in ten, but another choice of orbitals often changes a share by 10 to 60% of itself, and typically moves a centre by 0.1 eV, or by 0.3 for an early metal's d and 0.7 for a metal's p."}, "notes": ["Our DFT code projects the states on free atoms' orbitals, made orthogonal by Löwdin's method, and our own script averages over energy, so counts and shares are approximate.", "A shell's centre is the mean energy of the middle 80% of its filled states, over all its element's atoms, and its marks are the means around their 10% and 90% points. Its count includes its share of the bonds, so a formally empty shell has one too.", "Energies are from the Fermi level, and states are counted down to −12 eV, or −17 for Ti 3d and S 3p. A shell may have gaps between its marks, so its centre is a mean and needn't be a level. Weight in a distant band can pull a mark far out, and the centre too.", "Densities of states are of both spins, and are converged to about 5%, except beside narrow peaks and in dips. Those at the Fermi level are averaged over about 0.1 eV, so beside a steep edge they take in its tail.", "The rest of the states lies in shells that aren't named, such as most elements' outer s, or in no orbital, as between the atoms. Most metals' empty p shells aren't projected on, so their neighbours' counts and shares take in part of that weight.", "The remaining notes are on the crystal's structure and ground state.", "Without a U, r²SCAN can turn an insulating sulfide or selenide with moments into a metal, as r²SCAN did GaV₄S₈ in our tests, though most such metals had no gap in HSE06 either.", "r²SCAN can give a metal moments that are too large, or that the real one lacks, and can choose the wrong order."], "caution": "The crystal's structure or ground state is in some doubt; see the notes after the results.", "structure": {"cell": {"a": 6.424, "b": 3.599, "c": 6.85, "beta": 108.45}, "sites": [["Na", "1a", 0, 0, 0], ["Na", "1e", 0.5, 0.5, 0], ["Mn", "1f", 0, 0.5, 0.5], ["Ti", "1g", 0.5, 0, 0.5], ["S", "2m", 0.243, 0, 0.7043], ["S", "2n", 0.2763, 0.5, 0.2863]], "relaxed_in": "r²SCAN", "starting_structure": "a calculated one, made by putting other elements into a structure from the Materials Project or the Crystallography Open Database and relaxing it with the learned potential PET-OMat"}, "values": {"filled_shells": {"Mn 3d": {"electrons_per_atom": 5.3, "centre_eV": -3.12, "lower_mark_eV": -4.6, "upper_mark_eV": -1.1}, "Ti 3d": {"electrons_per_atom": 2.5, "centre_eV": -3.43, "lower_mark_eV": null, "upper_mark_eV": -0.7}, "S 3p": {"electrons_per_atom": 5.0, "centre_eV": -3.3, "lower_mark_eV": -4.9, "upper_mark_eV": -1.5}}, "states_at_the_fermi_level_per_eV_per_atom": 0.17, "mean_states_per_eV_per_atom_in_ranges_from_the_fermi_level": {"−1.5 to 0 eV": 0.22, "−0.3 to 0 eV": 0.33, "0 to 0.3 eV": 0.097, "0 to 1.5 eV": 0.5}, "shares_at_the_fermi_level_percent": {"S 3p": 40, "Ti 3d": 38, "Mn 3d": 18, "the rest": 4}, "states_at_the_fermi_level_per_eV_per_atom_of_its_element": {"Mn 3d": 0.25, "Ti 3d": 0.53, "S 3p": 0.14}}, "ground_state": {"method": "r²SCAN", "program": "our DFT code", "energy_above_hull_meV_per_atom": 8, "magnetic_order": "ferromagnetic", "kind_of_order_is_decided_in_this_method": false}, "notes_on_the_results": {"notes": ["Part of Ti 3d lies far down, among the s bands, which pull its lower mark down to −7.9 eV, so that isn't given as a value.", "Within 1.5 eV of the Fermi level the density of states, per eV and atom and averaged over about 0.1 eV, is highest (1.16) at +0.85 eV. It stays above half of that from +0.63 to +1.08 eV. Within 1.5 eV of the Fermi level it is lowest (0.081) at −1.05 eV.", "The remaining notes are on the crystal's structure and ground state.", "The magnetic order is undecided, since the lowest states are too close to rank with confidence."]}, "run_times": {"this_property": ["Our DFT code, r²SCAN single point with density of states (8 atoms, 360 k-points, 1,980-point k-mesh for the density of states, spin-polarised): 57 s on 16 vCPUs (Intel Xeon)."]}}